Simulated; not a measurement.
{"formula": "La10Si3Sb3", "space_group": "P-62m", "property": "magnetic moments under pressure", "method": {"name": "r²SCAN, from cells of slightly less and more volume with the shape and atoms relaxed, at 0 K", "program": "dft", "known_error": "In our tests of r²SCAN on three strongly magnetic metals, the net moment's fall with pressure was within 12% of the measured one in two of them, but three times too small in YFe₂, and in 29 crystals whose d ln m/d ln V was 1 or more, another meta-GGA found no magnetic order in half, and typically differed by a factor of two in the rest."}, "notes": ["The values leave out spin–orbit coupling.", "The remaining notes are on the crystal's structure and ground state.", "r²SCAN can give a metal moments that are too large, or that the real one lacks, and can choose the wrong order."], "structure": {"cell": {"a": 9.381, "c": 6.678}, "sites": [["La", "3f", 0.2634, 0, 0], ["La", "3g", 0.7365, 0, 0.5], ["La", "4h", "1/3", "2/3", 0.2388], ["Si", "3f", 0.6222, 0, 0], ["Sb", "3g", 0.3837, 0, 0.5]], "relaxed_in": "r²SCAN", "starting_structure": "a guess, made by putting other elements into another crystal's structure, and relaxing or resizing it with learned potentials"}, "values": {"log_moment_slope_with_log_volume": 2.27, "hydrostatic_bulk_modulus_GPa": 52.2}, "ground_state": {"method": "r²SCAN", "program": "dft", "energy_above_hull_meV_per_atom": 62, "magnetic_order": "ferromagnetic"}, "notes_on_the_results": {"notes": ["With 2% less and more volume (steps of 0.02 in ln V), and the shape and atoms relaxed, in the same magnetic order, the pressure changes by +1.07 and −1.01 GPa, which is a bulk modulus of 52.2 GPa. Each 1% of volume changes a by 0.28% and c by 0.43%.", "The integral of the spin density's size, which is 0.44 μB per atom, changes by −5.17% when squeezed and by +3.93% when stretched, so d ln m/d ln V is 2.27. The net moment changes by −0.321 and +0.240 μB per formula unit."]}, "run_times": {"this_property": ["r²SCAN relaxation in a fixed cell, 5 runs (16 atoms, 216 k-points, spin-polarised): from 2.0 min (3 steps) to 3.8 min (4 steps) on 16 vCPUs (Intel Xeon), summing to 15 min."]}}